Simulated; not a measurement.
{"formula": "Ba2Pt5Ga4", "space_group": "Fmmm", "property": "orbital make-up of the electronic states", "method": {"name": "r²SCAN, with Löwdin's projections of the states", "program": "our DFT code", "known_error": "In our tests on 61 crystals, our DFT code and VASP agreed within 0.05 eV on a centre and 1 point on a share nine times in ten, but another choice of orbitals often changes a share by 10 to 60% of itself, and typically moves a centre by 0.1 eV, or by 0.3 for an early metal's d and 0.7 for a metal's p."}, "notes": ["Our DFT code projects the states on free atoms' orbitals, made orthogonal by Löwdin's method, and our own script averages over energy, so counts and shares are approximate.", "A shell's centre is the mean energy of the middle 80% of its filled states, over all its element's atoms, and its marks are the means around their 10% and 90% points. Its count includes its share of the bonds, so a formally empty shell has one too.", "Energies are from the Fermi level, and states are counted down to −12 eV, or −17 for Ba 5p, Ga 4s and Ga 4p. A shell may have gaps between its marks, so its centre is a mean and needn't be a level. Weight in a distant band can pull a mark far out, and the centre too.", "Densities of states are of both spins, and are converged to about 5%, except beside narrow peaks and in dips. Those at the Fermi level are averaged over about 0.1 eV, so beside a steep edge they take in its tail.", "The rest of the states lies in shells that aren't named, such as most elements' outer s, or in no orbital, as between the atoms. Most metals' empty p shells aren't projected on, so their neighbours' counts and shares take in part of that weight.", "The empty d shell of Ba is projected on for the shares, and not for the counts.", "The d shell of Ba is wide enough to take in part of the neighbours' states, so its weight at the Fermi level can be too high.", "These states are calculated without spin–orbit coupling, which would split Ba 5p and Pt 5d."], "values": {"filled_shells": {"Ba 5p": {"electrons_per_atom": 5.9, "centre_eV": -13.58, "lower_mark_eV": -13.8, "upper_mark_eV": -12.2}, "Pt 5d": {"electrons_per_atom": 9.1, "centre_eV": -3.57, "lower_mark_eV": -5.5, "upper_mark_eV": -2.1}, "Ga 4s": {"electrons_per_atom": 1.3, "centre_eV": -6.85, "lower_mark_eV": -9.2, "upper_mark_eV": -1.6}, "Ga 4p": {"electrons_per_atom": 2.3, "centre_eV": -3.62, "lower_mark_eV": -8.0, "upper_mark_eV": -0.6}}, "states_at_the_fermi_level_per_eV_per_atom": 0.32, "mean_states_per_eV_per_atom_in_ranges_from_the_fermi_level": {"−1.5 to 0 eV": 0.36, "−0.3 to 0 eV": 0.37, "0 to 0.3 eV": 0.32, "0 to 1.5 eV": 0.45}, "shares_at_the_fermi_level_percent": {"Ga 4p": 36, "Pt 5d": 29, "Ba 5d": 16, "Ga 4s": 7, "the rest": 12}, "states_at_the_fermi_level_per_eV_per_atom_of_its_element": {"Ba 5d": 0.28, "Pt 5d": 0.2, "Ga 4s": 0.061, "Ga 4p": 0.31}}, "structure": {"cell": {"a": 5.769, "b": 10.268, "c": 15.328}, "sites": [["Ba", "8i", 0, 0, 0.368], ["Pt", "4a", 0, 0, 0], ["Pt", "8e", 0.25, 0.25, 0], ["Pt", "8f", 0.25, 0.25, 0.25], ["Ga", "16m", 0, 0.1655, 0.1266]], "relaxed_in": "r²SCAN", "starting_structure": "a calculated one from the Alexandria database"}, "ground_state": {"method": "r²SCAN", "program": "our DFT code", "energy_above_hull_meV_per_atom": 25, "magnetic_order": "none"}, "notes_on_the_results": {"notes": ["Within 1.5 eV of the Fermi level the density of states, per eV and atom and averaged over about 0.1 eV, is highest (0.56) at +0.85 eV. Within 1.5 eV of the Fermi level it is lowest (0.23) at −0.65 eV."]}, "run_times": {"this_property": ["Our DFT code, r²SCAN single point with density of states, 2 runs (11 atoms, 8×8×8 k-mesh, 14×14×14 k-mesh for the density of states): 46 to 53 s each on 16 vCPUs (AMD EPYC).", "Of these, the runs added for the analysis of the shells (methods run: r²SCAN) used 12 vCPU-minutes.", "Of these, the runs added for the analysis of the Fermi level (methods run: r²SCAN) used 14 vCPU-minutes.", "A calculation may also rest on runs that weren't added for it."]}}